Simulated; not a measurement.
{"formula": "CaIr6Ge3Si", "space_group": "P-6m2", "property": "optical response and colour of a metal", "method": {"name": "r²SCAN", "program": "dft", "known_error": "In our tests on 21 metals, its reflectance near 633 nm missed the measured one by 4 percentage points in the median, but by 19 to 28 in copper, TiN and AuAl₂, and in an earlier test by 38 in VN."}, "notes": ["The spectrum is that of independent particles, without local fields or spin–orbit coupling. The free electrons' damping isn't calculated, but taken as 0.1 eV. The transitions between bands are smeared by 0.1 eV, and their lifetimes, which would smooth peaks and dips, are left out.", "A reflectance is a flat surface's at normal incidence, and the colour is that of its mirror reflection in daylight. They and ε are means over polarisations. The film is free-standing and has that mean ε, and the sunlight is AM1.5G. The sphere is far smaller than the wavelength, and a value for a range is a mean over photon energy. The dip is the lowest clear local minimum from 390 to 750 nm, and its place is only rough.", "The lowest plasmon is taken as the first energy at which ε₁ rises through zero with an ε₂ under 2, or under 5 if that zero is sharp. The strongest peak of energy loss can lie far higher. Over 8 eV ε₁ often grazes zero, so the plasmon can be many eV wide, and another zero could have counted. Its energy hasn't been tested against measurement."], "structure": {"cell": {"a": 7.134, "c": 3.839}, "sites": [["Ca", "1a", 0, 0, 0], ["Ir", "3j", 0.5308, 0.4692, 0], ["Ir", "3k", 0.2032, 0.7968, 0.5], ["Ge", "3k", 0.8069, 0.1931, 0.5], ["Si", "1c", "1/3", "2/3", 0]], "relaxed_in": "r²SCAN", "starting_structure": "a guess, made by putting other elements into another crystal's structure, and relaxing or resizing it with learned potentials"}, "values": {"unscreened_plasma_energy_of_free_electrons_eV": 3.44, "least_unscreened_plasma_energy_over_polarisations_eV": 3.38, "polarisation_of_plasmon_and_onset": "none, as they are those of the mean ε", "lowest_plasmon_eV": 21.6, "interband_onset_eV": null, "reflectance_percent": {"450 nm": 45, "550 nm": 50, "633 nm": 53, "650 nm": 54}, "permittivity_at_633_nm": {"ε1": 2.3, "ε2": 20}, "dip_in_reflectance": {"wavelength_nm": 430, "reflectance_percent": 43}, "interband_ε2": {"0.5 eV": 49, "0.75 eV": 26, "1 eV": 26, "1.25 eV": 30, "1.5 eV": 25, "2 eV": 19, "3 eV": 15, "5 eV": 10}, "colour_CIELAB": {"L*": 76, "a*": 0, "b*": 5, "C*": 5}, "sunlight_absorbed_by_an_opaque_piece_percent": 47, "daylight_through_a_10_nm_film_percent": 25, "width_of_hyperbolic_range_eV": 0.0, "absorption_of_a_small_sphere_in_water_um2_per_um3": {"400 to 700 nm": 13, "700 to 1350 nm": 4.7}, "mean_interband_ε2_from_800_to_2500_nm": 29}, "ground_state": {"method": "r²SCAN", "program": "dft", "energy_above_hull_meV_per_atom": 0, "magnetic_order": "none"}, "notes_on_the_results": {"notes": ["The free electrons' plasma energy is 3.44 eV (3.5 across c and 3.4 along c). The mean ε₁ first rises through zero at 0.75 eV, but with an ε₂ of 29 that is too damped to count as a plasmon. The lowest zero that is sharp, or has little loss, is the plasmon at 21.60 eV.", "The mean ε₂ of the transitions between bands is already over 1 at 0.3 eV, the lowest energy that is looked at, so no onset is given. A clear window, in which it stays under 1 just above the plasmon, is looked for only where the plasmon lies under 5 eV.", "At 633 nm, by axis, ε is −1.3 + 21i across c and 9.5 + 19i along c. Depending on the polarisation, it reflects 56% across c and 48% along c, a contrast of 8 points.", "The absorption of a small sphere of it in water has no strong, clear peak between 0.5 and 5 eV, but rises to 41 μm² per μm³ by 5 eV. The sphere's plasmon needs ε₁ near −3.5 and a small ε₂.", "From 7.16 eV to 7.48 eV, ε₁ is negative for one polarisation and positive for another, and that is the widest of several such stretches. But to count as hyperbolic it has to be larger in size than ε₂ in both, and no such range is 0.05 eV wide. Within that stretch it comes nearest at 7.32 eV, where ε is 0.48 + 8.0i across c and −0.43 + 7.3i along c."]}, "run_times": {"this_property": ["r²SCAN single point with independent-particle optics (11 atoms, 396 k-points, 167 bands, k·p interpolation between the k-points): 2.1 min on 4 vCPUs (AMD EPYC)."]}}